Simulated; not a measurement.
{"formula": "NaCa2VF8", "space_group": "Cmmm", "property": "magnetic ground state among collinear orders", "method": {"name": "r²SCAN+U (U = 1 eV on V)", "program": "dft", "known_error": "On oxides and halides with a U in our tests, it told rightly whether a magnet has a net moment or is an antiferromagnet in 158 of 184, missed measured ordered moments by 0.3 μB on average, and gave an order to 10 of 11 that really have none. Its competing phases and elements may have used any of our builds. Put on one zero, their energies agreed within 0.13 meV per atom in nine of ten, but about one magnetic run in fifty ended in another state."}, "notes": ["The moments are spins alone, and a site's is that within a sphere whose radius is about 0.4 of its atom's shortest bond.", "In our tests on five chlorides and bromides, the gap in r²SCAN with a U was up to 1.5 eV too narrow. We have tested no fluoride, whose gap may be several eV too narrow."], "caution": "Some of these results are doubtful; see the notes after them.", "structure": {"cell": {"a": 7.02, "b": 7.121, "c": 6.932}, "sites": [["Na", "2a", 0, 0, 0], ["Ca", "4l", 0, 0.5, 0.2503], ["V", "2d", 0, 0, 0.5], ["F", "4g", 0.3069, 0, 0], ["F", "4h", 0.2864, 0, 0.5], ["F", "8n", 0, 0.1841, 0.2964]], "relaxed_in": "r²SCAN+U (U = 1 eV on V)", "starting_structure": "a calculated one from the Alexandria database"}, "values": {"magnetic_order": "ferromagnetic", "kind_of_order_is_decided_in_this_method": false, "net_moment_μB_per_formula_unit": 2.0, "magnetisation_T": 0.13, "site_moments_μB": {"V": 1.54}}, "ground_state": {"method": "r²SCAN+U", "program": "dft", "energy_above_hull_meV_per_atom": 51}, "notes_on_the_results": {"notes": ["The lowest orders that were compared lie within 1 meV per magnetic atom of each other, so in this method the crystal would order only below about 10 K, if at all, unless other pairs of spins couple more strongly.", "The magnetic order is undecided, since the lowest states are too close to rank with confidence. One of them has opposed spins and no net moment, and the values are for another.", "This is the lowest state found from seven collinear starts. With the full k-points, and relaxed only where that promised a gain, the best other state, in which the share of V–V pairs that are opposed is half at 5.00 Å and all at 6.93 Å, lies within 0.1 meV per V of it.", "The electrons with a U may settle in several states, and this is the lowest that a search found in this cell."]}}